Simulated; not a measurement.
{"formula": "Cs3Sr2UTe6", "space_group": "C2/m", "property": "orbital make-up of the electronic states", "method": {"name": "r²SCAN+rVV10, with Löwdin's projections of the states", "program": "our DFT code", "known_error": "In our tests on 61 crystals, our DFT code and VASP agreed within 0.05 eV on a centre and 1 point on a share nine times in ten, but another choice of orbitals often changes a share by 10 to 60% of itself, and typically moves a centre by 0.1 eV, or by 0.3 for an early metal's d and 0.7 for a metal's p."}, "notes": ["Our DFT code projects the states on free atoms' orbitals, made orthogonal by Löwdin's method, and our own script averages over energy, so counts and shares are approximate.", "A shell's centre is the mean energy of the middle 80% of its filled states, over all its element's atoms, and its marks are the means around their 10% and 90% points. Its count includes its share of the bonds, so a formally empty shell has one too.", "Energies are from the valence-band top, and states are counted down to −12 eV, or −17 for Cs 5p, U 6d, Te 5s and Te 5p. A shell may have gaps between its marks, so its centre is a mean and needn't be a level. Weight in a distant band can pull a mark far out, and the centre too.", "In reality the 5f states of U are much changed by spin–orbit coupling and by correlation, which are left out, so their figures are only a rough guide.", "The shares of the highest filled and the lowest empty state are means over any states that are degenerate with them. Those within 0.3 eV can differ, since a flatter band nearby can outweigh that state.", "The rest of the states lies in shells that aren't named, such as most elements' outer s, or in no orbital, as between the atoms. Most metals' empty p shells aren't projected on, so their neighbours' counts and shares take in part of that weight.", "The empty d shell of Sr is projected on for the shares, and not for the counts.", "The empty d shell of Cs isn't projected on, so the other atoms' shares take in part of that weight.", "The d shells of Sr and U are wide enough to take in part of the neighbours' states, so their weight in the filled states can be too high.", "These states are calculated without spin–orbit coupling, which would split Cs 5p and Te 5p.", "The remaining notes are on the crystal's structure and ground state.", "A partly filled 5f shell has several states in r²SCAN, and a calculation can end in one that is up to 0.1 eV per atom above the lowest, with another gap and another ranking of the magnetic orders.", "The ground state's moments on uranium are the spins alone, without the orbital moments that spin–orbit coupling brings. The real moments on uranium, and their order, may be quite different, or they may vanish.", "With moments on an open 5f shell, the gap in r²SCAN+rVV10 was typically one to two thirds of HSE06's in our tests, both without spin–orbit coupling, which may narrow them.", "r²SCAN+rVV10 can choose the wrong magnetic order, or give one to a crystal that really has none."], "structure": {"cell": {"a": 8.166, "b": 14.097, "c": 9.206, "beta": 107.03}, "sites": [["Cs", "2a", 0, 0, 0], ["Cs", "4g", 0, 0.3224, 0], ["Sr", "4h", 0, 0.1651, 0.5], ["U", "2d", 0, 0.5, 0.5], ["Te", "4i", 0.2643, 0, 0.7006], ["Te", "8j", 0.2169, 0.3475, 0.6948]], "relaxed_in": "r²SCAN+rVV10", "starting_structure": "a calculated one from the Alexandria database"}, "values": {"filled_shells": {"Cs 5p": {"electrons_per_atom": 6.0, "centre_eV": -8.18, "lower_mark_eV": -8.6, "upper_mark_eV": -8.0}, "U 6d": {"electrons_per_atom": 2.6, "centre_eV": null, "lower_mark_eV": null, "upper_mark_eV": -1.1}, "U 5f": {"electrons_per_atom": 2.9, "centre_eV": -0.43, "lower_mark_eV": -0.8, "upper_mark_eV": -0.2}, "Te 5s": {"electrons_per_atom": 1.8, "centre_eV": -9.56, "lower_mark_eV": -9.9, "upper_mark_eV": -8.7}, "Te 5p": {"electrons_per_atom": 4.9, "centre_eV": -0.99, "lower_mark_eV": -2.0, "upper_mark_eV": -0.2}}, "shares_within_0.3_eV_of_the_valence_band_top_percent": {"Te 5p": 70, "U 5f": 22, "Sr 4d": 4, "the rest": 3}, "shares_within_0.3_eV_of_the_conduction_band_bottom_percent": {"U 5f": 61, "Te 5p": 31, "Sr 4d": 3, "Te 5s": 1, "the rest": 4}, "shares_of_the_highest_filled_state_percent": {"Te 5p": 94, "Sr 4d": 2, "the rest": 4}, "shares_of_the_lowest_empty_state_percent": {"U 5f": 70, "Te 5p": 20, "Sr 4d": 4, "Te 5s": 2, "the rest": 4}}, "ground_state": {"method": "r²SCAN+rVV10", "program": "our DFT code", "energy_above_hull_meV_per_atom": 6, "magnetic_order": "antiferromagnetic"}, "notes_on_the_results": {"notes": ["Part of U 6d lies far down, among the s bands, which pull its lower mark down to −9.6 eV, and can pull its centre too, which comes out at −2.54 eV, so neither is given as a value.", "The highest energy at which Cs 5p holds most of the states is −7.80 eV, and the next band begins 5.35 eV above that."]}, "run_times": {"this_property": ["Our DFT code, r²SCAN+rVV10 single point with density of states, 2 runs (24 atoms, 3×3×3 k-mesh, 196-point k-mesh for the density of states, spin-polarised): 3.5 to 4.2 min each on 16 vCPUs (AMD EPYC).", "Of these, the runs added for the analysis of the shells (methods run: r²SCAN+rVV10) used 56 vCPU-minutes.", "Of these, the runs added for the analysis of the band edges (methods run: r²SCAN+rVV10) used 67 vCPU-minutes.", "A calculation may also rest on runs that weren't added for it."]}}